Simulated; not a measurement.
{"title": "Selective deposition: Ru(tmm)(CO)₃ [tricarbonyl(trimethylenemethane)ruthenium] on a layer of the inhibitor PhPO₃H₂ [phenylphosphonic acid] on amorphous SiO₂ with 4.1 OH per nm²", "layer": {"each_molecule_binds_by": "PhPO₃H₂ + OH* → PC₆H₆O₃* + H₂O", "molecules_in_the_full_cell": 5, "molecules_per_nm2": 3.4, "note": "The layer is taken as given here, whether or not it would form and last at a process's temperature. Its groups differ in their H atoms, and by their shortest bonds the cell has 3 PC₆H₆O₃, 1 PC₆H₇O₃ and 1 PC₆H₅O₃."}, "notation": "A star marks what is bound to the surface, and an inhibitor's group is written as its formula in square brackets.", "series": [{"series": "Selective deposition: Ru(tmm)(CO)₃ [tricarbonyl(trimethylenemethane)ruthenium] on a layer of PhPO₃H₂ [phenylphosphonic acid] on each surface", "what_changes": "the surface"}, {"series": "Selective deposition: each precursor on a layer of PhPO₃H₂ [phenylphosphonic acid] on amorphous SiO₂ with 4.1 OH per nm²", "what_changes": "the precursor"}, {"series": "Selective deposition: Ru(tmm)(CO)₃ [tricarbonyl(trimethylenemethane)ruthenium] on a layer of each inhibitor on amorphous SiO₂ with 4.1 OH per nm²", "what_changes": "the inhibitor"}], "method": {"slab": "The slab was cut from a glass that the learned potential PET-MAD-S 1.6 quenched from the melt, and that r²SCAN+rVV10 relaxed to zero stress. Its lower part is held, and the cut bonds there are capped with H or OH. That potential chose which silanols to condense, and annealed the top, and r²SCAN+rVV10 then chose among several forms. Learned potentials proposed the layer's packing. For this record DFT relaxed all but the 34 held atoms of the slab's 171 (Si₂₉P₅C₃₀H₃₇O₇₀), in a periodic cell of 12.05 by 12.04 Å at 91° (1.45 nm²) that is 32.5 Å high. Those atoms and that height are the full layer's.", "dft": "Plane-wave PAW DFT, with a cutoff of 540 eV (around which the plane waves fade out), the Γ point alone, Gaussian smearing of 0.01 eV and a dipole correction. Each gas is one molecule in a box, at the same cutoff. Structures were converged on r²SCAN+rVV10's own forces, to 0.05 eV/Å, or at worst 0.1, unless a doubt says otherwise, by our optimiser, in which a learned potential only chooses the next point. Each energy is then a single point with a search for lower electronic states, magnetic ones included. The values in HSE06-D3(BJ), optB88-vdW, rev-vdW-DF2 and ωB97M-V are such single points on r²SCAN+rVV10's structures, and not those methods' own minima or saddles.", "search": "The structures were proposed by the potential PET-MAD (PET-MAD-S 1.6, learned from r²SCAN without spin), with D3(BJ) added. For binding, the whole precursor was dropped on the layer from up to 30 starts, and the lowest were briefly annealed with the layer. A reaction's own start counts as bound too, unless the potential's way in to it has a hump that would hinder it. A lower start behind such a hump is noted, or listed as a reaction if it binds by over 1.8 eV. Each search's energies count from the lowest, in DFT, of a few forms of the layer alone, among them any lower one that it had itself made. These reactions were searched, unless a note says otherwise: the sort that is fastest on the clean face and up to two others, at the roomiest places that the layer leaves, and the likeliest of a few sorts of attack on the inhibitor. For each, the precursor was lowered into the layer from up to 30 starts, held with its bonds half made, and annealed. The lowest structures were climbed to saddles, or scanned along those bonds. Where the top was low, the precursor was also drawn back out by stages, to look for a higher point on its way in. DFT then converged the best path's top and its products, but didn't follow the path between them. A saddle has a negative curvature in DFT along the reacting bonds, and may have soft unstable motions besides. Where none was reached, the top is a structure that springs held, without the springs' energy, which can lie above or below the true saddle. Where the way in has a top too, the values are for the one whose free energy at 500 K is estimated to be higher, and each rate takes whichever is higher by its own method and temperature. One search or more was repeated with springs that keep the face's reacting atoms or the attacked inhibitor in place, as its first path had strayed. That can also bar a real path, such as one that pulls an atom out of the face. A second learned potential also annealed some of the best structures, and its structure is used where DFT found that clearly lower. A lower pose or path, or another reaction altogether, may exist.", "states": "All of these are r²SCAN+rVV10's, unless a key names another method. An atom's number is its place in the cell, and a bonded neighbour is any atom within about 1.3 times the sum of the covalent radii, which at a saddle can be a mere contact. Energies count from the surface before the step, with any arriving gas far away. A slab's gap and edges are those of the whole thin slab at its k-points, surface states and underside included, so they aren't the material's own. The dipole is the whole cell's, and is positive where its positive end is on top. The room above a site is the mean distance to the inhibitors' nearest heavy atom from points 1.5, 3 and 4.5 Å above it, each counted up to 6 Å. Positions are those of the precursor and the atoms that hold it, with the vacuum along +z.", "rates": "Rates are by transition-state theory, from each named method's energies on r²SCAN+rVV10's structures, with a value for each temperature. The spread is the range of the methods' logarithms. rev-vdW-DF2 and optB88-vdW are close kin, so their agreement shows little. Gases are ideal, with their translation, rigid rotation, symmetry number and spin. Calculated vibrations are r²SCAN+rVV10's harmonic ones, of the whole molecule and of the surface's light atoms that it engages. A small imaginary one counts as real, and any under 50 cm⁻¹ is raised to that. Estimated vibrations come from a rule of ours, which turns a gas's rigid motions into soft vibrations and is fitted to calculated ones, so their prefactors are only typical ones. On 919 calculated states, most of them outside that fit, it misses the free energy's thermal part by 12% on average (about 13-fold in a rate at 280 °C), and by far more with bulky ligands, so it's shifted to match a like calculated state where there is one. For a bulky precursor that is bonded or reacting on an insulator's layer, that shift instead comes from fits of ours to how tightly its structure is held, made on about 4,000 calculated states. With each face left out in turn, they miss those states' thermal part by 5% on average (about threefold in a rate at 250 °C). They're less sure in the most crowded states, and at a top that is no saddle. Every site is taken to cover 0.2 nm², to match the calculated one, to ignore its neighbours and to trap each molecule that strikes it while it's empty. Desorption follows from that by detailed balance. “At once” marks a constant over kT/h, about 10¹³ s⁻¹, where this theory fails and no spread is given. A reaction's rate is how fast an unreacted site is converted for good, if that were its only reaction. A product can fall back until its by-product leaves, or until a further step uses it up, which is assumed to take a second. Only the time that a site spends unreacted is counted, so a rate can exceed that step's. The rate includes the wait for a molecule, so it can't exceed the collisions, and methods that all reach that limit may still differ on the barrier. Tunnelling, other conformers and a weakly bound molecule's free gliding are left out, so the spread isn't the whole error. These are single steps on an ideal face, and not rates of growth."}, "known_errors": ["This method's transition states missed our check against measurements: r²SCAN+rVV10 put 18 of 19, mostly of small molecules on silicon and metals, lower against the gas than experiments do, and was off by 0.38 eV on average (76% of their mean size, or 3.7 decades in a rate at 250 °C), and rev-vdW-DF2 by 0.30 eV (59%). A second check judged r²SCAN+rVV10's mean errors by pass marks that we fixed beforehand. Its measurements are mostly of small molecules, and its desorptions mostly of weakly bound ones, near 200 K. The 55 free-energy barriers to desorption from metals were 22% off, mostly too high, which passes, but is no better than guessing one value for all (rev-vdW-DF2 was 30% off, mostly too low, and misses). Without Au and Ag r²SCAN+rVV10's error is 32%, which would miss. The 31 on bare oxides and graphite were 18% off, which passes (rev-vdW-DF2 was 29% off, and misses). The 20 prefactors of desorption were 1.5 decades off, mostly too high, which only just passes, but is no better than guessing one value for all. The 16 free-energy barriers to a first reaction on metals were 26% off, mostly too low, which misses (rev-vdW-DF2 was 26% off, mostly too low, and misses). The 14 free-energy barriers to a layer's decomposition on metals were 51% off, mostly too high, which misses, and is no better than guessing one value for all (rev-vdW-DF2 was 50% off, and misses). The worst was four times too high, in a perfect layer that left its fragments no free site, and 3 more layers gave no value. The 10 chances that a precursor reacts at a collision were 4.2 decades off, too high in 8, which misses, and is no better than guessing one value for all (rev-vdW-DF2 was 4.0 decades off, too high in 8, and misses). About half of those references are our estimates from the dose that saturates a face, whereas the calculation is for its best site. The 12 chances that H₂ or CH₄ reacts at a collision with a metal were 1.6 decades off, too high in 12, which passes (rev-vdW-DF2 was 1.0 decades off, too high in 10, and passes). The 43 full layers' densities were 27% off, which misses. On metals the outcome was right for 42 of 43 molecules that react on heating, and 18 of 27 that leave whole, which misses. Another 5 of its slowest cases hadn't ended. No rate was checked for a precursor of Mo, Ru or Hf, on a native oxide, or for any precursor on a layer.", "The layer is one packing in a small periodic cell, on an ideal slab, and a missing molecule repeats in every cell. A real layer has a range of gaps, and boundaries and dirt, and can spread aside to make room. A co-reactant can also change it, as by hydrolysing a silane's remaining ligands. So these numbers don't say whether a real film grows. No barrier in a layer has been checked against a measurement.", "Forty cases on layers were searched again, from another seed and with twice the effort. In r²SCAN+rVV10, 76 bound states moved by 0.06 eV on average (5% of the binding), and three were lower by 0.2 to 0.9 eV. 126 reactions' tops moved by 0.15 eV (13% of their mean distance from the gas's level): 12 were lower by 0.2 to 1.3 eV, and 14 higher by 0.2 to 1.0. So the fastest rate at 250 °C moved over a hundredfold on 17 of 75 faces. Both searches share their potentials and their rules for sites, and can miss the same path.", "Outside the rates, energies are electronic ones, extrapolated to no smearing, with no zero-point, thermal or entropy terms and no spin–orbit coupling. They hold for this slab and coverage, and the slab's size wasn't varied for this case.", "These are calculated steps on ideal slabs, and no forecast of whether or where a film grows, even where the methods agree. A rule that we built on such steps called 22 of 50 published cases of selective deposition rightly (44%), where always saying “no selectivity” gets 25.", "The SiO₂ slab isn't in its lowest form. The values here count from the slab as it was prepared, unless they say otherwise."], "doubts": ["This is one patch of 1.5 nm² of one glass, whose sites differ from each other and from other patches'. It has strained small rings, and hollows about 5 Å deep."], "on_the_full_layer": {"doubts": ["Some of these results are doubtful; see the notes after them."], "the_layer_alone": {"room_above_the_roomiest_site_Å": 2.4, "gap_eV": {"r²SCAN+rVV10": 4.48, "HSE06-D3(BJ)": 5.24}, "band_edges_from_the_vacuum_eV": {"r²SCAN+rVV10": {"highest_filled": -6.27, "lowest_empty": -1.78}, "HSE06-D3(BJ)": {"highest_filled": -6.67, "lowest_empty": -1.43}}, "dipole_e_Å": -0.05}, "binding": {"value": {"quantity": "adsorption energy of the whole precursor, which is negative where it binds", "eV": {"r²SCAN+rVV10": -0.58, "HSE06-D3(BJ)": -0.6, "optB88-vdW": -0.74, "rev-vdW-DF2": -0.5, "ωB97M-V": -0.66}, "agreement": "The slab's 5 methods with dispersion agree on the sign, and span 0.24 eV, or 41% of r²SCAN+rVV10's value."}, "held_by": "no bond or hydrogen bond, going by distances", "shortest_distances_Å": {"its H to an inhibitor's H": 2.22}, "height_of_its_Ru_above_the_undisturbed_layer's_highest_heavy_atom_Å": 1.7, "bader_charge_of_the_bound_molecule_e": 0.0}, "reactions": [{"sort": "addition of the face's O–H to its tmm ligand and its Ru", "equation": "O–H* + Ru(tmm)(CO)₃ → O–Ru(CO)₃(tmm·H)*"}, {"sort": "loss of its CO to the gas", "equation": "Ru(tmm)(CO)₃ → Ru(tmm)(CO)₂* + CO"}, {"sort": "an attack at a lone pair of the inhibitor's O", "equation": "[C₆H₆O₃P]* + Ru(tmm)(CO)₃ → [C₆H₆O₃P]Ru(tmm)(CO)₂* + CO", "outcome": "DFT converged a saddle. On the way in between the inhibitors, the potential found no hump that lay above both its own top of the reaction and a level 1.1 eV under the gas.", "doubts": ["Some of these results are doubtful; see the notes after them."], "values": [{"quantity": "energy of the saddle, from the layer and the gas apart", "eV": {"r²SCAN+rVV10": 1.3, "HSE06-D3(BJ)": 1.29, "optB88-vdW": 1.02, "rev-vdW-DF2": 1.41, "ωB97M-V": 0.98}, "agreement": "The slab's 5 methods with dispersion agree on the sign, and span 0.43 eV, or 33% of r²SCAN+rVV10's value."}, {"quantity": "barrier, from the bound precursor to the saddle", "eV": {"r²SCAN+rVV10": 1.89, "HSE06-D3(BJ)": 1.88, "optB88-vdW": 1.76, "rev-vdW-DF2": 1.91, "ωB97M-V": 1.64}, "agreement": "The slab's 5 methods with dispersion span 0.27 eV, or 14% of r²SCAN+rVV10's value."}, {"quantity": "reaction energy with all the products on the surface, from the layer and the gas apart", "eV": {"r²SCAN+rVV10": 0.95, "HSE06-D3(BJ)": 0.89, "optB88-vdW": 0.69, "rev-vdW-DF2": 1.09, "ωB97M-V": 0.52}, "agreement": "The slab's 5 methods with dispersion agree on the sign, and span 0.57 eV, or 60% of r²SCAN+rVV10's value."}, {"quantity": "reaction energy with its last product in the gas, from the layer and the gas apart", "eV": {"r²SCAN+rVV10": 1.12, "HSE06-D3(BJ)": 1.05, "optB88-vdW": 0.92, "rev-vdW-DF2": 1.24, "ωB97M-V": 0.72}, "agreement": "The slab's 5 methods with dispersion agree on the sign, and span 0.52 eV, or 46% of r²SCAN+rVV10's value."}], "states": [{"state": "the reaction's top", "energy_eV": 1.3, "lengths_Å": {"Ru172–O94": 2.94, "Ru172–C183": 2.94}, "height_of_its_Ru_above_the_undisturbed_layer's_highest_heavy_atom_Å": 0.4, "bonded_neighbours_Å": {"O94": "H102 1.01, P93 1.56", "Ru172": "C185 1.88, C187 1.89, C174 2.07, C176 2.12, C173 2.26, C175 2.29", "C183": "O184 1.13"}, "bader_charges_e": {"O94": -1.48, "Ru172": 0.86, "C183": 1.16}, "gap_eV": {"r²SCAN+rVV10": 3.01, "HSE06-D3(BJ)": 3.9}, "dipole_e_Å": -0.13}, {"state": "the products on the surface", "energy_eV": 0.95, "lengths_Å": {"Ru172–O94": 2.35, "Ru172–C183": 8.16}, "height_of_its_Ru_above_the_undisturbed_layer's_highest_heavy_atom_Å": -0.2, "bonded_neighbours_Å": {"O94": "H102 1.03, P93 1.58, Ru172 2.35", "Ru172": "C185 1.88, C187 1.88, C174 2.06, C176 2.14, C173 2.25, C175 2.26, O94 2.35", "C183": "O184 1.13"}, "bader_charges_e": {"O94": -1.47, "Ru172": 0.89, "C183": 1.21}, "gap_eV": {"r²SCAN+rVV10": 3.62, "HSE06-D3(BJ)": 4.49}, "dipole_e_Å": -0.31}, {"state": "the surface without what leaves", "energy_eV": 1.12, "lengths_Å": {"Ru172–O94": 2.34}, "height_of_its_Ru_above_the_undisturbed_layer's_highest_heavy_atom_Å": -0.2, "bonded_neighbours_Å": {"O94": "H102 1.03, P93 1.58, Ru172 2.34", "Ru172": "C187 1.88, C185 1.88, C174 2.06, C176 2.14, C173 2.25, C175 2.26, O94 2.34"}, "bader_charges_e": {"O94": -1.47, "Ru172": 0.89}, "gap_eV": {"r²SCAN+rVV10": 3.62, "HSE06-D3(BJ)": 4.5}, "dipole_e_Å": -0.3}], "positions_Å": {"the reaction's top": "P93 11.77 0.80 17.28; O94 10.71 1.06 18.40; H102 9.77 1.31 18.14; Ru172 11.37 0.79 21.25; C173 10.35 -1.21 21.50; C174 10.30 -0.33 22.62; C175 9.48 0.82 22.54; C176 11.61 -0.05 23.18; H177 11.05 -2.03 21.51; H178 9.46 -1.34 20.90; H179 9.50 1.55 23.34; H180 8.56 0.77 21.96; H181 11.68 0.69 23.98; H182 12.34 -0.85 23.23; C183 9.46 2.91 20.53; O184 8.97 3.67 21.22; C185 12.95 -0.01 20.64; O186 13.92 -0.63 20.54; C187 12.13 2.47 21.66; O188 12.65 3.43 22.02"}, "notes_on_the_results": {"doubts": ["Its saddle wasn't followed down to the reactants and the products."]}}], "rates": {"celsius": [150, 250, 350], "gas_pressure_Pa": 10, "log10_collisions_with_a_site_per_second": [4.2, 4.2, 4.1], "the_whole_molecule": {"vibrations": "estimated", "entropy_of_adsorption_J_per_mol_K_at_250_C_and_1_bar": -184, "desorption": {"log10_prefactor_per_second_at_250_C": 17.6, "arrhenius_activation_energy_eV_at_250_C": {"r²SCAN+rVV10": 0.47, "optB88-vdW": 0.63, "HSE06-D3(BJ)": 0.49, "ωB97M-V": 0.54}, "log10_rate_constant_per_second": {"r²SCAN+rVV10": [11.9, 13.0, "at once"], "rev-vdW-DF2": [12.9, "at once", "at once"], "optB88-vdW": [10.0, 11.5, 12.4], "HSE06-D3(BJ)": [11.7, 12.9, "at once"], "ωB97M-V": [11.1, 12.3, "at once"], "spread": [2.9, null, null]}}, "log10_share_of_sites_taken_if_it_did_not_react": {"r²SCAN+rVV10": [-7.7, -8.8, -9.6], "rev-vdW-DF2": [-8.7, -9.6, -10.2], "optB88-vdW": [-5.8, -7.3, -8.3], "HSE06-D3(BJ)": [-7.5, -8.7, -9.5], "ωB97M-V": [-6.8, -8.1, -9.0], "spread": [2.9, 2.3, 1.9]}}, "reactions": [{"equation": "O–H* + Ru(tmm)(CO)₃ → O–Ru(CO)₃(tmm·H)*"}, {"equation": "Ru(tmm)(CO)₃ → Ru(tmm)(CO)₂* + CO"}, {"equation": "[C₆H₆O₃P]* + Ru(tmm)(CO)₃ → [C₆H₆O₃P]Ru(tmm)(CO)₂* + CO, where the inhibitor's group is in square brackets", "vibrations": "estimated", "over_its_transition_state_from_the_bound_molecule": {"log10_prefactor_per_second_at_250_C": 13.1, "arrhenius_activation_energy_eV_at_250_C": {"r²SCAN+rVV10": 1.86, "rev-vdW-DF2": 1.88, "optB88-vdW": 1.74, "HSE06-D3(BJ)": 1.86, "ωB97M-V": 1.61}, "log10_rate_constant_per_second": {"r²SCAN+rVV10": [-9.1, -4.8, -2.0], "rev-vdW-DF2": [-9.3, -5.0, -2.1], "optB88-vdW": [-7.6, -3.6, -0.9], "HSE06-D3(BJ)": [-9.0, -4.8, -1.9], "ωB97M-V": [-6.1, -2.4, 0.1], "spread": [3.2, 2.6, 2.2]}}, "log10_reverse_rate_constant_per_second": {"r²SCAN+rVV10": [8.6, 9.4, 9.9], "rev-vdW-DF2": [9.0, 9.7, 10.2], "optB88-vdW": [8.9, 9.6, 10.1], "HSE06-D3(BJ)": [8.2, 9.0, 9.6], "ωB97M-V": [7.4, 8.4, 9.0], "spread": [1.6, 1.3, 1.2]}, "desorption_of_its_by_product": "at once", "log10_chance_that_a_colliding_molecule_reacts_before_it_leaves": {"r²SCAN+rVV10": [-21.0, -17.9, -15.7], "rev-vdW-DF2": [-22.2, -18.8, -16.5], "optB88-vdW": [-17.6, -15.1, -13.4], "HSE06-D3(BJ)": [-20.8, -17.7, -15.5], "ωB97M-V": [-17.1, -14.7, -13.1], "spread": [5.1, 4.1, 3.4]}, "log10_rate_per_site_per_second_if_it_were_the_only_reaction": {"r²SCAN+rVV10": [-16.8, -13.7, -11.6], "rev-vdW-DF2": [-18.0, -14.7, -12.4], "optB88-vdW": [-13.4, -10.9, -9.2], "HSE06-D3(BJ)": [-16.6, -13.5, -11.4], "ωB97M-V": [-12.9, -10.6, -8.9], "spread": [5.1, 4.1, 3.5]}}]}, "notes_on_the_results": {"doubts": ["D3's coefficients for Ru switch near these structures, by a step of about 0.13 eV for each such atom, so HSE06-D3(BJ)'s values are less sure."]}}, "on_the_layer_with_one_molecule_missing": {"the_layer_alone": {"room_above_the_roomiest_site_Å": 3.5, "gap_eV": {"r²SCAN+rVV10": 4.44, "HSE06-D3(BJ)": 5.17}, "band_edges_from_the_vacuum_eV": {"r²SCAN+rVV10": {"highest_filled": -6.41, "lowest_empty": -1.98}, "HSE06-D3(BJ)": {"highest_filled": -6.81, "lowest_empty": -1.64}}, "dipole_e_Å": -0.41}, "binding": {"value": {"quantity": "adsorption energy of the whole precursor, which is negative where it binds", "eV": {"r²SCAN+rVV10": -0.81, "HSE06-D3(BJ)": -0.87, "optB88-vdW": -1.04, "rev-vdW-DF2": -0.74, "ωB97M-V": -0.88}, "agreement": "The slab's 5 methods with dispersion agree on the sign, and span 0.30 eV, or 37% of r²SCAN+rVV10's value."}, "held_by": "no bond or hydrogen bond, going by distances", "shortest_distances_Å": {"its H to an inhibitor's O": 2.25}, "height_of_its_Ru_above_the_undisturbed_layer's_highest_heavy_atom_Å": -0.2, "bader_charge_of_the_bound_molecule_e": 0.0}, "reactions": [{"sort": "addition of the face's O–H to its tmm ligand and its Ru", "equation": "O–H* + Ru(tmm)(CO)₃ → O–Ru(CO)₃(tmm·H)*", "outcome": "DFT converged a saddle, which in the learned potential leads from the whole precursor to the products. On the way in between the inhibitors, the potential found no hump that lay above both its own top of the reaction and a level 1.1 eV under the gas.", "values": [{"quantity": "energy of the saddle, from the layer and the gas apart", "eV": {"r²SCAN+rVV10": 0.8, "HSE06-D3(BJ)": 0.83, "optB88-vdW": 0.52, "rev-vdW-DF2": 0.95, "ωB97M-V": 0.71}, "agreement": "The slab's 5 methods with dispersion agree on the sign, and span 0.43 eV, or 54% of r²SCAN+rVV10's value."}, {"quantity": "barrier, from the bound precursor to the saddle", "eV": {"r²SCAN+rVV10": 1.61, "HSE06-D3(BJ)": 1.7, "optB88-vdW": 1.56, "rev-vdW-DF2": 1.69, "ωB97M-V": 1.58}, "agreement": "The slab's 5 methods with dispersion span 0.14 eV, or 9% of r²SCAN+rVV10's value."}, {"quantity": "that top less the same reaction's on the clean face, each from its own reactants apart, in its own cell and at its own best site, which needn't be the same one", "eV": {"r²SCAN+rVV10": 0.64, "HSE06-D3(BJ)": 0.71, "optB88-vdW": 0.62, "rev-vdW-DF2": 0.72, "ωB97M-V": 0.58}, "agreement": "The slab's 5 methods with dispersion agree on the sign, and span 0.14 eV, or 22% of r²SCAN+rVV10's value."}, {"quantity": "reaction energy with all the products on the surface, from the layer and the gas apart", "eV": {"r²SCAN+rVV10": -0.03, "HSE06-D3(BJ)": 0.04, "optB88-vdW": -0.17, "rev-vdW-DF2": 0.35, "ωB97M-V": -0.32}, "agreement": "The slab's 5 methods with dispersion disagree on the sign, and span 0.67 eV."}], "states": [{"state": "the reaction's top", "energy_eV": 0.8, "lengths_Å": {"H91–C162": 1.31, "Ru158–O90": 3.49, "O90–H91": 1.44, "Ru158–C162": 2.43}, "height_of_its_Ru_above_the_undisturbed_layer's_highest_heavy_atom_Å": -2.3, "bonded_neighbours_Å": {"O90": "Si69 1.59", "H91": "C162 1.31", "Ru158": "C169 1.85, C171 1.93, C173 1.95, C160 2.09, C159 2.24, C161 2.26, C162 2.43", "C162": "H168 1.08, H167 1.10, H91 1.31, C160 1.47, Ru158 2.43"}, "bader_charges_e": {"O90": -1.51, "H91": 0.37, "Ru158": 0.95, "C162": -0.29}, "gap_eV": {"r²SCAN+rVV10": 2.96, "HSE06-D3(BJ)": 3.81}, "dipole_e_Å": 0.27}, {"state": "the products on the surface", "energy_eV": -0.03, "lengths_Å": {"H91–C162": 1.08, "Ru158–O90": 2.2, "O90–H91": 2.53, "Ru158–C162": 3.3}, "height_of_its_Ru_above_the_undisturbed_layer's_highest_heavy_atom_Å": -3.4, "bonded_neighbours_Å": {"O90": "Si69 1.60, Ru158 2.20", "H91": "C162 1.08", "Ru158": "C169 1.84, C171 1.92, C173 1.94, C159 2.25, C160 2.30, C161 2.33, O90 2.20", "C162": "H91 1.08, H167 1.09, H168 1.09, C160 1.49"}, "bader_charges_e": {"O90": -1.49, "H91": 0.02, "Ru158": 1.05, "C162": 0.06}, "gap_eV": {"r²SCAN+rVV10": 3.66, "HSE06-D3(BJ)": 4.56}, "dipole_e_Å": 0.15}]}, {"sort": "loss of its CO to the gas", "equation": "Ru(tmm)(CO)₃ → Ru(tmm)(CO)₂* + CO"}, {"sort": "an attack at a lone pair of the inhibitor's O", "equation": "[C₆H₆O₃P]* + Ru(tmm)(CO)₃ → [C₆H₆O₃P]Ru(tmm)(CO)₂* + CO", "outcome": "DFT converged a saddle. On the way in between the inhibitors, the potential found no hump that lay above both its own top of the reaction and a level 1.1 eV under the gas.", "doubts": ["Some of these results are doubtful; see the notes after them."], "values": [{"quantity": "energy of the saddle, from the layer and the gas apart", "eV": {"r²SCAN+rVV10": 0.91, "HSE06-D3(BJ)": 0.95, "optB88-vdW": 0.6, "rev-vdW-DF2": 1.02, "ωB97M-V": 0.8}, "agreement": "The slab's 5 methods with dispersion agree on the sign, and span 0.42 eV, or 46% of r²SCAN+rVV10's value."}, {"quantity": "barrier, from the bound precursor to the saddle", "eV": {"r²SCAN+rVV10": 1.72, "HSE06-D3(BJ)": 1.82, "optB88-vdW": 1.64, "rev-vdW-DF2": 1.76, "ωB97M-V": 1.68}, "agreement": "The slab's 5 methods with dispersion span 0.18 eV, or 10% of r²SCAN+rVV10's value."}, {"quantity": "reaction energy with all the products on the surface, from the layer and the gas apart", "eV": {"r²SCAN+rVV10": 0.39, "HSE06-D3(BJ)": 0.34, "optB88-vdW": 0.08, "rev-vdW-DF2": 0.54, "ωB97M-V": 0.04}, "agreement": "The slab's 5 methods with dispersion agree on the sign, and span 0.50 eV, or 128% of r²SCAN+rVV10's value."}, {"quantity": "reaction energy with its last product in the gas, from the layer and the gas apart", "eV": {"r²SCAN+rVV10": 0.55, "HSE06-D3(BJ)": 0.5, "optB88-vdW": 0.3, "rev-vdW-DF2": 0.68, "ωB97M-V": 0.22}, "agreement": "The slab's 5 methods with dispersion agree on the sign, and span 0.46 eV, or 84% of r²SCAN+rVV10's value."}], "states": [{"state": "the reaction's top", "energy_eV": 0.91, "lengths_Å": {"Ru158–O129": 2.58, "Ru158–C169": 2.59}, "height_of_its_Ru_above_the_undisturbed_layer's_highest_heavy_atom_Å": -1.6, "bonded_neighbours_Å": {"O129": "P127 1.47", "Ru158": "C173 1.87, C171 1.88, C160 2.08, C162 2.14, C161 2.27, C159 2.30", "C169": "O170 1.14"}, "bader_charges_e": {"O129": -1.52, "Ru158": 0.93, "C169": 1.1}, "gap_eV": {"r²SCAN+rVV10": 2.92, "HSE06-D3(BJ)": 3.79}, "dipole_e_Å": -0.73}, {"state": "the products on the surface", "energy_eV": 0.39, "lengths_Å": {"Ru158–O129": 2.23, "Ru158–C169": 6.78}, "height_of_its_Ru_above_the_undisturbed_layer's_highest_heavy_atom_Å": -2.1, "bonded_neighbours_Å": {"O129": "P127 1.48, Ru158 2.23", "Ru158": "C173 1.86, C171 1.88, C160 2.07, C162 2.16, C161 2.26, C159 2.27, O129 2.23", "C169": "O170 1.13"}, "bader_charges_e": {"O129": -1.5, "Ru158": 0.95, "C169": 1.21}, "gap_eV": {"r²SCAN+rVV10": 3.33, "HSE06-D3(BJ)": 4.2}, "dipole_e_Å": -0.71}, {"state": "the surface without what leaves", "energy_eV": 0.55, "lengths_Å": {"Ru158–O129": 2.22}, "height_of_its_Ru_above_the_undisturbed_layer's_highest_heavy_atom_Å": -2.0, "bonded_neighbours_Å": {"O129": "P127 1.48, Ru158 2.22", "Ru158": "C173 1.86, C171 1.88, C160 2.07, C162 2.16, C161 2.25, C159 2.26, O129 2.22"}, "bader_charges_e": {"O129": -1.5, "Ru158": 0.94}, "gap_eV": {"r²SCAN+rVV10": 3.34, "HSE06-D3(BJ)": 4.22}, "dipole_e_Å": -0.7}], "positions_Å": {"the reaction's top": "P127 5.91 6.57 16.16; O129 5.87 6.78 17.62; Ru158 7.19 8.14 19.36; C159 5.67 9.61 20.25; C160 6.66 10.15 19.40; C161 6.58 9.85 18.01; C162 8.00 10.04 19.93; H163 5.76 9.74 21.32; H164 4.66 9.47 19.87; H165 7.37 10.19 17.35; H166 5.61 9.67 17.56; H167 8.83 10.37 19.32; H168 8.14 10.16 21.00; C169 5.22 6.82 20.39; O170 4.88 6.66 21.47; C171 7.84 7.30 20.92; O172 8.32 6.95 21.90; C173 8.64 7.60 18.31; O174 9.60 7.39 17.70"}, "notes_on_the_results": {"doubts": ["Its saddle wasn't followed down to the reactants and the products."]}}], "rates": {"celsius": [150, 250, 350], "gas_pressure_Pa": 10, "log10_collisions_with_a_site_per_second": [4.2, 4.2, 4.1], "the_whole_molecule": {"vibrations": "estimated", "entropy_of_adsorption_J_per_mol_K_at_250_C_and_1_bar": -184, "desorption": {"log10_prefactor_per_second_at_250_C": 17.6, "arrhenius_activation_energy_eV_at_250_C": {"r²SCAN+rVV10": 0.7, "rev-vdW-DF2": 0.63, "optB88-vdW": 0.93, "HSE06-D3(BJ)": 0.76, "ωB97M-V": 0.76}, "log10_rate_constant_per_second": {"r²SCAN+rVV10": [9.2, 10.8, 11.9], "rev-vdW-DF2": [10.1, 11.5, 12.5], "optB88-vdW": [6.5, 8.6, 10.0], "HSE06-D3(BJ)": [8.5, 10.3, 11.4], "ωB97M-V": [8.4, 10.2, 11.4], "spread": [3.6, 2.9, 2.5]}}, "log10_share_of_sites_taken_if_it_did_not_react": {"r²SCAN+rVV10": [-5.0, -6.7, -7.8], "rev-vdW-DF2": [-5.9, -7.4, -8.3], "optB88-vdW": [-2.3, -4.4, -5.9], "HSE06-D3(BJ)": [-4.3, -6.1, -7.3], "ωB97M-V": [-4.2, -6.0, -7.2], "spread": [3.6, 3.0, 2.4]}}, "reactions": [{"equation": "O–H* + Ru(tmm)(CO)₃ → O–Ru(CO)₃(tmm·H)*", "note": "By r²SCAN+rVV10 at 150 °C its product mostly falls back, so its rate rests on the assumed further step, and would be higher if that is quicker.", "vibrations": "estimated", "over_its_transition_state_from_the_bound_molecule": {"log10_prefactor_per_second_at_250_C": 12.5, "log10_rate_constant_per_second": {"r²SCAN+rVV10": [-5.9, -2.4, 0.0], "rev-vdW-DF2": [-6.8, -3.1, -0.6], "optB88-vdW": [-5.3, -1.9, 0.4], "HSE06-D3(BJ)": [-6.9, -3.2, -0.7], "ωB97M-V": [-5.5, -2.1, 0.3], "spread": [1.6, 1.3, 1.1]}}, "log10_rate_per_site_per_second_if_it_were_the_only_reaction": {"r²SCAN+rVV10": [-15.9, -15.7, -15.5], "rev-vdW-DF2": [-20.4, -19.3, -18.6], "optB88-vdW": [-14.3, -14.4, -14.4], "HSE06-D3(BJ)": [-16.8, -16.4, -16.1], "ωB97M-V": [-12.4, -12.9, -13.2], "spread": [8.0, 6.4, 5.4]}}, {"equation": "Ru(tmm)(CO)₃ → Ru(tmm)(CO)₂* + CO"}, {"equation": "[C₆H₆O₃P]* + Ru(tmm)(CO)₃ → [C₆H₆O₃P]Ru(tmm)(CO)₂* + CO, where the inhibitor's group is in square brackets", "vibrations": "calculated and estimated", "over_its_transition_state_from_the_bound_molecule": {"log10_prefactor_per_second_at_250_C": 13.2, "arrhenius_activation_energy_eV_at_250_C": {"r²SCAN+rVV10": 1.7, "rev-vdW-DF2": 1.74, "optB88-vdW": 1.62, "HSE06-D3(BJ)": 1.79, "ωB97M-V": 1.66}, "log10_rate_constant_per_second": {"r²SCAN+rVV10": [-7.0, -3.2, -0.6], "rev-vdW-DF2": [-7.5, -3.6, -0.9], "optB88-vdW": [-6.1, -2.4, 0.1], "HSE06-D3(BJ)": [-8.2, -4.1, -1.3], "ωB97M-V": [-6.6, -2.8, -0.2], "spread": [2.1, 1.7, 1.4]}}, "log10_reverse_rate_constant_per_second": {"r²SCAN+rVV10": [6.3, 7.4, 8.1], "rev-vdW-DF2": [6.8, 7.8, 8.5], "optB88-vdW": [6.3, 7.4, 8.2], "HSE06-D3(BJ)": [5.2, 6.5, 7.4], "ωB97M-V": [3.4, 5.1, 6.2], "spread": [3.4, 2.7, 2.3]}, "desorption_of_its_by_product": "at once", "log10_chance_that_a_colliding_molecule_reacts_before_it_leaves": {"r²SCAN+rVV10": [-16.3, -14.0, -12.5], "rev-vdW-DF2": [-17.6, -15.1, -13.4], "optB88-vdW": [-12.6, -11.0, -10.0], "HSE06-D3(BJ)": [-16.7, -14.4, -12.7], "ωB97M-V": [-15.0, -13.0, -11.6], "spread": [5.0, 4.1, 3.4]}, "log10_rate_per_site_per_second_if_it_were_the_only_reaction": {"r²SCAN+rVV10": [-12.1, -9.9, -8.3], "rev-vdW-DF2": [-13.4, -10.9, -9.2], "optB88-vdW": [-8.4, -6.9, -5.8], "HSE06-D3(BJ)": [-12.5, -10.2, -8.6], "ωB97M-V": [-10.8, -8.8, -7.5], "spread": [5.0, 4.0, 3.4]}}]}}, "run_times": ["annealing of the layer with the learned potential PET-MAD and D3(BJ), 2 runs (157 to 171 atoms): 457 to 1,138 s each on 16 vCPUs (AMD EPYC, Intel Xeon).", "search for the precursor's poses on the layer with the learned potential PET-MAD and D3(BJ), 2 runs (174 to 188 atoms): 1,200 to 1,350 s each on 16 vCPUs (AMD EPYC).", "search for the precursor's reaction in the layer with the learned potential PET-MAD and D3(BJ), 7 runs (174 to 188 atoms): 2,384 to 4,138 s each on 16 vCPUs (AMD EPYC, Intel Xeon).", "r²SCAN+rVV10 relaxation of a molecule in the DFT code, with the learned potential PET-MAD choosing the steps, 2 runs (2 to 17 atoms): 14 to 42 s each on 8 vCPUs (AMD EPYC).", "r²SCAN+rVV10 single point of a molecule in the DFT code, with a search for lower electronic states, 2 runs (2 to 17 atoms): 18 to 45 s each on 8 vCPUs (AMD EPYC).", "r²SCAN+rVV10 relaxation, with the learned potential PET-MAD choosing the steps, 21 runs (157 to 188 atoms): 22 to 663 s each on 16 vCPUs (AMD EPYC, Intel Xeon).", "anneals by molecular dynamics, and relaxations with a learned potential, and not DFT, 7 runs (174 to 188 atoms): 116 to 214 s each on one shared H100.", "r²SCAN+rVV10 single point, with a search for lower electronic states, 18 runs (157 to 188 atoms): 134 to 467 s each on 16 vCPUs (AMD EPYC, Intel Xeon).", "r²SCAN+rVV10 held relaxation, with the learned potential PET-MAD choosing the steps, 4 runs (174 to 188 atoms): 105 to 311 s each on 16 vCPUs (Intel Xeon).", "r²SCAN+rVV10 search for a saddle in the DFT code, with the learned potential PET-MAD choosing the steps, 4 runs (174 to 188 atoms): 105 to 1,156 s each on 16 vCPUs (AMD EPYC, Intel Xeon).", "rev-vdW-DF2 single point, with a search for lower electronic states, 3 runs (157 to 171 atoms): 59 to 213 s each on 16 vCPUs (AMD EPYC, Intel Xeon).", "optB88-vdW single point, with a search for lower electronic states, 3 runs (157 to 171 atoms): 64 to 125 s each on 16 vCPUs (AMD EPYC, Intel Xeon).", "HSE06-D3(BJ) single point, with a search for lower electronic states, 3 runs (157 to 171 atoms): 276 to 559 s each on 16 vCPUs (AMD EPYC).", "ωB97M-V single point, with a search for lower electronic states, 3 runs (157 to 171 atoms): 666 to 2,996 s each on 16 vCPUs (AMD EPYC, Intel Xeon).", "rev-vdW-DF2 single point of a molecule in the DFT code, with a search for lower electronic states, 2 runs (2 to 17 atoms): 12 to 36 s each on 8 vCPUs (AMD EPYC).", "optB88-vdW single point of a molecule in the DFT code, with a search for lower electronic states, 2 runs (2 to 17 atoms): 10 to 38 s each on 8 vCPUs (AMD EPYC).", "HSE06-D3(BJ) single point of a molecule in the DFT code, with a search for lower electronic states (17 atoms): 16 s on one H200.", "ωB97M-V single point of a molecule in the DFT code, with a search for lower electronic states (17 atoms): 24 s on one H200.", "HSE06-D3(BJ) single point of a molecule in the DFT code, with a search for lower electronic states (2 atoms): 11 s on 8 vCPUs (AMD EPYC).", "ωB97M-V single point of a molecule in the DFT code, with a search for lower electronic states (2 atoms): 28 s on 8 vCPUs (AMD EPYC).", "rev-vdW-DF2 single points on 6 structures in the DFT code, with a search for lower electronic states (188 atoms): 388 s on 16 vCPUs (AMD EPYC).", "optB88-vdW single points on 6 structures in the DFT code, with a search for lower electronic states (188 atoms): 815 s on 16 vCPUs (Intel Xeon).", "HSE06-D3(BJ) single points on 6 structures in the DFT code, with a search for lower electronic states (188 atoms): 2,477 s on 16 vCPUs (Intel Xeon).", "a run of the DFT code that needed more memory (188 atoms): 2,136 s on 16 vCPUs (AMD EPYC).", "ωB97M-V single points on 6 structures in the DFT code, with a search for lower electronic states (188 atoms): 8,708 s on 32 vCPUs (Intel Xeon).", "rev-vdW-DF2 single points on 9 structures in the DFT code, with a search for lower electronic states (174 atoms): 2,693 s on 16 vCPUs (Intel Xeon).", "optB88-vdW single points on 9 structures in the DFT code, with a search for lower electronic states (174 atoms): 975 s on 16 vCPUs (AMD EPYC).", "HSE06-D3(BJ) single points on 9 structures in the DFT code, with a search for lower electronic states (174 atoms): 3,144 s on 16 vCPUs (AMD EPYC).", "ωB97M-V single points on 9 structures in the DFT code, with a search for lower electronic states (174 atoms): 30,777 s on 16 vCPUs (Intel Xeon).", "r²SCAN+rVV10 force constants by finite differences in the DFT code, 2 runs (174 atoms): 717 to 1,307 s each on 16 vCPUs (AMD EPYC).", "r²SCAN+rVV10 force constants by finite differences in the DFT code (17 atoms): 810 s on 8 vCPUs (AMD EPYC)."]}